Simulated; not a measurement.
{"formula": "Ba2SrCaTe4", "space_group": "P2/m", "property": "band gap", "method": {"name": "HSE06, without phonons or spin–orbit coupling, but for the values that name the coupling", "program": "dft", "known_error": "In our tests on 150 semiconductors to which it gave 1 to 4 eV, HSE06 missed the measured gap by 0.3 eV on average, and was up to about 1 eV too narrow in ionic ones."}, "notes": ["The change that spin–orbit coupling makes to the gap is from HSE06 made self-consistent with it.", "In our tests on 16 gaps under 4 eV, HSE06 with the coupling was 0.2 eV narrower than measured on average, and it can be 1 eV narrower in an ionic crystal.", "Coordinates of k are in the reciprocal axes of the conventional cell."], "values": {"band_gap_eV": 2.23, "gap_type": "indirect, but nearly direct", "valence_top_at": "Γ", "conduction_bottom_at": "zone-boundary point k = (0.5, 0.5, −0.5)", "least_direct_gap_eV": 2.24, "least_direct_gap_at": "Γ", "band_gap_with_spin_orbit_eV": 1.94, "least_direct_gap_with_spin_orbit_eV": 1.96}, "structure": {"cell": {"a": 8.278, "b": 4.78, "c": 8.295, "beta": 109.43}, "sites": [["Ba", "1a", 0, 0, 0], ["Ba", "1e", 0.5, 0.5, 0], ["Sr", "1f", 0, 0.5, 0.5], ["Ca", "1g", 0.5, 0, 0.5], ["Te", "2m", 0.2498, 0, 0.7326], ["Te", "2n", 0.2625, 0.5, 0.2711]], "relaxed_in": "r²SCAN+rVV10", "starting_structure": "a calculated one from the Alexandria database"}, "ground_state": {"method": "r²SCAN+rVV10", "program": "dft", "energy_above_hull_meV_per_atom": 21, "band_gap_eV": 1.84, "band_gap_with_spin_orbit_eV": 1.58, "magnetic_order": "none"}, "run_times": {"this_property": ["HSE06 single point with band energies (8 atoms, 45 k-points, bands at 2 k-points): 28 s on 16 vCPUs (AMD EPYC).", "HSE06 single point (8 atoms, 12 k-points): 10 s on 16 vCPUs (AMD EPYC).", "HSE06+SOC single point (8 atoms, 12 k-points): 34 s on 16 vCPUs (AMD EPYC).", "Together these used 19 vCPU-minutes."]}}